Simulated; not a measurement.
{"formula": "VMnRuSi", "space_group": "F-43m", "property": "orbital make-up of the electronic states", "method": {"name": "r²SCAN, with Löwdin's projections of the states", "program": "our DFT code", "known_error": "In our tests on 61 crystals, our DFT code and VASP agreed within 0.05 eV on a centre and 1 point on a share nine times in ten, but another choice of orbitals often changes a share by 10 to 60% of itself, and typically moves a centre by 0.1 eV, or by 0.3 for an early metal's d and 0.7 for a metal's p."}, "notes": ["Our DFT code projects the states on free atoms' orbitals, made orthogonal by Löwdin's method, and our own script averages over energy, so counts and shares are approximate.", "A shell's centre is the mean energy of the middle 80% of its filled states, over all its element's atoms, and its marks are the means around their 10% and 90% points. Its count includes its share of the bonds, so a formally empty shell has one too.", "Energies are from the Fermi level, and states are counted down to −12 eV, or −17 for V 3d and Si 3p. A shell may have gaps between its marks, so its centre is a mean and needn't be a level. Weight in a distant band can pull a mark far out, and the centre too.", "Densities of states are of both spins, and are converged to about 5%, except beside narrow peaks and in dips. Those at the Fermi level are averaged over about 0.1 eV, so beside a steep edge they take in its tail.", "The rest of the states lies in shells that aren't named, such as most elements' outer s, or in no orbital, as between the atoms. Most metals' empty p shells aren't projected on, so their neighbours' counts and shares take in part of that weight."], "values": {"filled_shells": {"V 3d": {"electrons_per_atom": 3.8, "centre_eV": -2.85, "lower_mark_eV": -5.5, "upper_mark_eV": -1.4}, "Mn 3d": {"electrons_per_atom": 6.1, "centre_eV": -1.65, "lower_mark_eV": -4.3, "upper_mark_eV": -0.5}, "Ru 4d": {"electrons_per_atom": 7.5, "centre_eV": -3.53, "lower_mark_eV": -5.9, "upper_mark_eV": -1.2}, "Si 3p": {"electrons_per_atom": 2.9, "centre_eV": -4.71, "lower_mark_eV": -6.6, "upper_mark_eV": -2.0}}, "states_at_the_fermi_level_per_eV_per_atom": 0.16, "mean_states_per_eV_per_atom_in_ranges_from_the_fermi_level": {"−1.5 to 0 eV": 0.98, "−0.3 to 0 eV": 0.39, "0 to 0.3 eV": 0.11, "0 to 1.5 eV": 1.03}, "shares_at_the_fermi_level_percent": {"Mn 3d": 43, "V 3d": 31, "Ru 4d": 20, "Si 3p": 2, "the rest": 5}, "states_at_the_fermi_level_per_eV_per_atom_of_its_element": {"V 3d": 0.2, "Mn 3d": 0.28, "Ru 4d": 0.13, "Si 3p": 0.01}}, "structure": {"cell": {"a": 5.762}, "sites": [["V", "4a", 0, 0, 0], ["Mn", "4c", 0.25, 0.25, 0.25], ["Ru", "4d", 0.75, 0.75, 0.75], ["Si", "4b", 0.5, 0.5, 0.5]], "relaxed_in": "r²SCAN", "starting_structure": "a calculated one from the Open Quantum Materials Database"}, "ground_state": {"method": "r²SCAN", "program": "our DFT code", "energy_above_hull_meV_per_atom": 3, "magnetic_order": "none"}, "notes_on_the_results": {"notes": ["Within 1.5 eV of the Fermi level the density of states, per eV and atom and averaged over about 0.1 eV, is highest (2.87) at +1.45 eV. Within 1.5 eV of the Fermi level it is lowest (0.10) at +0.20 eV."]}, "run_times": {"this_property": ["Our DFT code, r²SCAN single point with density of states (4 atoms, 11×11×11 k-mesh, 20×20×20 k-mesh for the density of states): 19 s on 4 vCPUs (AMD EPYC)."]}}